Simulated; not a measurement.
{"formula": "Al(NH3)2I3", "space_group": "C2/m", "property": "Bader charges", "method": {"name": "r²SCAN+rVV10, with Bader's analysis of the density", "program": "our DFT code", "known_error": "In our tests on over 100 crystals, our DFT code's and VASP's mean charges of an element differed by 0.01 e in the median, and by about 0.3 e at most, in perchlorates, where our DFT code's match a calculation with all the electrons."}, "notes": ["A Bader charge is not an oxidation state: in a salt it's usually smaller, and in an alloy it also counts how the atoms share the space.", "Our own script averages the atoms' charges, and gives any maximum of the density on a bond between two like atoms of a non-metal or metalloid to those atoms.", "The values leave out spin–orbit coupling.", "The remaining notes are on the crystal's structure and ground state.", "The gap in r²SCAN+rVV10 is typically 20 to 30% too narrow, by our tests."], "structure": {"cell": {"a": 11.984, "b": 5.642, "c": 7.806, "beta": 129.05}, "sites": [["Al", "2a", 0, 0, 0], ["N", "4i", 0.0125, 0, 0.758], ["H", "4i", 0.0869, 0, 0.3938], ["H", "8j", 0.0666, 0.1459, 0.7659], ["I", "2b", 0, 0.5, 0], ["I", "4i", 0.292, 0, 0.2967]], "relaxed_in": "r²SCAN+rVV10", "starting_structure": "a calculated one, made by putting other elements into a structure from the Materials Project or the Crystallography Open Database and relaxing it with the learned potential PET-OMat"}, "values": {"mean_charges_e": {"Al": 2.36, "N": -1.37, "H": 0.44, "I": -0.76}, "mean_basin_volumes_Å3": {"Al": 5.0, "N": 15.5, "H": 3.9, "I": 48.5}}, "ground_state": {"method": "r²SCAN+rVV10", "program": "our DFT code", "energy_above_hull_meV_per_atom": 32, "magnetic_order": "none"}, "run_times": {"this_property": ["Our DFT code, r²SCAN+rVV10 single point with Bader charges (12 atoms, 200 k-points): 12 s on 16 vCPUs (Intel Xeon)."]}}